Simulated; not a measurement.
{"formula": "FePaV2O8", "space_group": "Cm", "property": "relaxed structure and formation energy", "method": {"name": "r²SCAN+U (U = 2.5 eV on Fe and 1 eV on V)", "program": "dft", "known_error": "On oxides and halides with a U in our tests, it missed measured formation enthalpies by 0.03 eV per atom and volumes by 1% on average."}, "notes": ["A learned potential took the relaxation's first steps, and DFT finished it. No distortion of lower symmetry was looked for, except any that an order of spins or orbitals brings, so the crystal may be unstable against one.", "The values with spin–orbit coupling rest on a further run, with no atom moved and the spins started along c. All the others leave it out. With Pa to Cm we haven't tested the coupling's effect on the formation energy against measurement, and it can differ much between functionals and between programs.", "The hull is built from a list of measured and predicted phases of these elements, in the same method. Most of those were relaxed by a learned potential and then loosely by DFT, which in a few left the potential's cell as it was.", "The energies of the metals with a U, and of O₂, F₂ and Cl₂, each have a shift that is fitted to measured formation enthalpies.", "A label such as V1 counts that element's sites, in the structure's order.", "The formation energy is relative to Fe's fitted energy, tetragonal Pa, V's fitted energy and O₂'s fitted energy.", "Our list of phases has no other structure of this formula, so none was compared.", "Few compounds of Pa have been made, so a missing competing phase is likelier than usual.", "Protactinium has no stable isotope, so this crystal is radioactive.", "In our tests on oxides, the gap in r²SCAN with a U missed measured ones by 0.5 eV on average, and was about as often too wide as too narrow.", "r²SCAN+U can choose the wrong magnetic order, or give one to a crystal that really has none.", "With a U, an order of the d orbitals can distort a crystal far more than it really does."], "caution": "Some of these results are doubtful; see the notes after them.", "structure": {"cell": {"a": 9.161, "b": 6.157, "c": 5.891, "beta": 92.04}, "sites": [["Fe", "2a", 0, 0, 0], ["Pa", "2a", 0.0019, 0, 0.4845], ["V", "2a", 0.3649, 0, 0.8341], ["V", "2a", 0.6294, 0, 0.1401], ["O", "2a", 0.1753, 0, 0.7887], ["O", "2a", 0.3963, 0, 0.1087], ["O", "2a", 0.6332, 0, 0.8655], ["O", "2a", 0.8351, 0, 0.2216], ["O", "4b", 0.0989, 0.2219, 0.2656], ["O", "4b", 0.4137, 0.2605, 0.7286]], "relaxed_in": "r²SCAN+U (U = 2.5 eV on Fe and 1 eV on V)", "before_relaxation": {"source": "a calculated one from the Alexandria database", "space_group": "P-3m1", "cell": {"a": 5.89, "c": 5.917}, "sites": [["Fe", "1a", 0, 0, 0], ["Pa", "1b", 0, 0, 0.5], ["V", "2d", "1/3", "2/3", 0.1605], ["O", "2d", "1/3", "2/3", 0.8846], ["O", "6i", 0.1608, 0.8392, 0.2519]]}}, "values": {"formation_energy_eV_per_atom": -2.563, "energy_above_hull_meV_per_atom": 178, "band_gap_eV": 0.69, "gap_is_direct": false, "least_direct_gap_eV": 0.78, "density_g_per_cm3": 5.17, "volume_Å3_per_atom": 13.83, "magnetic_order": "ferrimagnetic", "kind_of_order_is_decided_in_this_method": false, "net_moment_μB_per_formula_unit": 3.0, "formation_energy_with_spin_orbit_eV_per_atom": -2.571, "band_gap_with_spin_orbit_eV": 0.65, "dimensions_of_bonding": 3, "is_polar": true, "nearest_neighbours_Å": {"V–O": 1.62, "Fe–O": 2.03, "Pa–O": 2.1}, "neighbours": {"Fe": "6 O at 2.03 to 2.29 Å [FeO₆ octahedron, uneven bonds, angles 75 to 102°]", "Pa": "6 O at 2.10 to 2.35 Å [PaO₆ octahedron, uneven bonds, angles 76 to 102°]", "V1": "4 O (1 at 1.63, 1 at 1.75 and 2 at 1.78 Å) [VO₄, with angles of 102, 107, 108 and 128°]", "V2": "5 O (1 at 1.62 and 4 at 1.89 to 2.14 Å)", "O1 and O4": "1 V at 1.75 to 1.93 Å, 1 Fe at 2.03 to 2.07 Å and 1 Pa at 2.14 to 2.35 Å", "O2": "2 V at 1.63 and 2.14 Å (103° apart)", "O3": "1 V at 1.62 Å", "O5 and O6": "1 V at 1.78 to 1.89 Å, 1 Pa at 2.10 to 2.23 Å and 1 Fe at 2.24 to 2.29 Å"}, "shortest_distances_of_other_pairs_Å": {"Fe–Pa": 2.85, "V–V": 2.97, "Fe–V": 3.39, "Pa–V": 3.85}, "lowest_mixture_of_other_formulas": [{"formula": "VO2", "space_group": "P2_1/c", "share_of_atoms": 0.5, "formation_energy_eV_per_atom": -2.465, "structure_is_from": "our own calculations"}, {"formula": "Pa2O5", "space_group": "R-3m", "share_of_atoms": 0.292, "formation_energy_eV_per_atom": -3.954, "structure_is_from": "our own calculations"}, {"formula": "Fe2O3", "space_group": "R-3c", "share_of_atoms": 0.208, "formation_energy_eV_per_atom": -1.703, "structure_is_from": "the Materials Project"}], "energy_above_that_mixture_meV_per_atom": 178}, "notes_on_the_results": {"notes": ["As its structure relaxed, its spins took another pattern, or gathered on other atoms, than in any order that was first compared. In most such crystals with a gap, another of our runs found a state with parallel spins that lay nearly as low, or lower. So its lead over parallel spins may not measure their coupling, and the kind of order isn't decided.", "The crystal's relaxation moved far from the starting structure.", "The crystal's relaxation began in space group P-3m1 with 12 atoms in the primitive cell, and didn't keep that symmetry.", "Through its 6 O, Fe shares faces with 2 Pa, and corners with 6 V. Through its 6 O, Pa shares faces with 2 Fe, and corners with 6 V. Through its 4 O, V1 shares corners with 3 Fe, 3 Pa and 1 V (V–O–V 103°). Through its 5 O, V2 shares corners with 3 Fe, 3 Pa and 1 V (V–O–V 103°).", "Against the structure on which the magnetic orders were first compared, the lowest one's relaxation strains the crystal by up to 1.6% and shifts atoms by up to 0.15 Å.", "Occupations of the d shells' natural orbitals, out of 1 for each spin, with U = 2.5 eV on Fe and 1 eV on V: Fe, majority 1.00 × 2, 0.99 × 2, 0.98 and minority 0.93, 0.14, 0.08, 0.05, 0.03; V1, 0.37, 0.34 × 2, 0.28, 0.27 in both spins; V2, majority 0.95, 0.37, 0.32, 0.27, 0.24 and minority 0.31, 0.27, 0.24, 0.20, 0.11.", "The electrons with a U may settle in several states, and this is the lowest that a search found in this cell. The orbitals with a U have less symmetry than the starting structure, and the atoms were free to follow.", "The band gap is indirect, from the zone-boundary point k = (1, 0, 0) to a point near k = (0, 0.09, 0.5). Both edges of the gap belong to the minority spin. The least direct gap within one spin lies at a point near k = (0.99, 0, −0.26). Here k is in the reciprocal axes of the conventional cell."]}, "run_times": {"relaxation_and_ground_state": ["The learned potential PET-OMat, first guess at the structure, which DFT may not use (12 atoms): 7 s on 4 vCPUs (Intel Xeon).", "r²SCAN+U single point, 27 runs (12 atoms): from 15 s (4×4×4 k-mesh, spin-polarised) to 1.7 min (128 k-points, spin-polarised, light settings) on 4 vCPUs, summing to 24 min.", "r²SCAN+U single point, 32 runs (spin-polarised): from 11 s (24 atoms, 64 k-points, light settings) to 1.9 min (12 atoms, 576 k-points) on 16 vCPUs, summing to 21 min.", "r²SCAN+U search for the lowest filling of the orbitals, 4 runs (12 atoms, 18 k-points, spin-polarised, light settings): 23 s to 3.3 min each on 4 vCPUs, summing to 6.6 min.", "r²SCAN+U relaxation, 12 runs (spin-polarised): from 41 s (12 atoms, 240 k-points, 2 steps) to 18 min (12 atoms, 245 k-points, 32 steps) on 16 vCPUs (Intel Xeon), summing to 71 min.", "r²SCAN+U single point with band energies, 3 runs (12 atoms, 576 k-points, spin-polarised): from 62 s (bands at 61 k-points) to 2.0 min (bands at 34 k-points) on 16 vCPUs, summing to 4.8 min.", "r²SCAN+U single point with band energies (12 atoms, 72 k-points, bands at 19 k-points, spin-polarised): 85 s on 4 vCPUs (Intel Xeon).", "r²SCAN+U+SOC single point with band energies (12 atoms, 72 k-points, bands at 19 k-points): 1.7 min on 16 vCPUs (Intel Xeon).", "Together these used 28 vCPU-hours."]}}